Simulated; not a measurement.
{"formula": "Ca8Pd2Bi", "space_group": "C2/m", "property": "relaxed structure and formation energy", "method": {"name": "r²SCAN", "program": "dft", "known_error": "On alloys and other crystals with few anions or none in our tests, it missed measured formation enthalpies by 0.05 eV per atom and volumes by 1.5% on average. Its competing phases and elements may have used any of our builds. Put on one zero, their energies agreed within 0.13 meV per atom in nine of ten, but about one magnetic run in fifty ended in another state."}, "notes": ["A learned potential took the relaxation's first steps, and DFT finished it. No distortion of lower symmetry was looked for, except any that an order of spins or orbitals brings, so the crystal may be unstable against one.", "The values with spin–orbit coupling rest on a further run, with no atom moved. All the others leave it out.", "The hull is built from a list of measured and predicted phases of these elements, in the same method. Most of those were relaxed by a learned potential and then loosely by DFT, which in a few left the potential's cell as it was.", "In our tests the cohesive energies of 22 transition metals missed by 0.4 eV per atom on average, and a compound carries its elements' errors in proportion.", "Without spin–orbit coupling, which lowers free atoms of Tl, Pb, Bi and Po, the cohesive energy is too high.", "The states at the Fermi level are averaged over about 0.1 eV.", "A label such as Ca1 counts that element's sites, in the structure's order.", "The formation energy is relative to fcc Ca, fcc Pd (ferromagnetic in r²SCAN, unlike the real metal; the moments lower that metal by about 10 meV per Pd atom) and rhombohedral Bi.", "Our list of phases has no other structure of this formula, so none was compared."], "structure": {"cell": {"a": 9.274, "b": 13.685, "c": 5.672, "beta": 103.72}, "sites": [["Ca", "4g", 0, 0.2436, 0], ["Ca", "4i", 0.3814, 0, 0.2001], ["Ca", "8j", 0.1993, 0.1346, 0.5855], ["Pd", "4h", 0, 0.3141, 0.5], ["Bi", "2a", 0, 0, 0]], "relaxed_in": "r²SCAN", "before_relaxation": {"source": "a calculated one from the Alexandria database", "space_group": "C2/m", "cell": {"a": 9.284, "b": 13.682, "c": 5.727, "beta": 103.99}, "sites": [["Ca", "4g", 0, 0.2444, 0], ["Ca", "4i", 0.382, 0, 0.2002], ["Ca", "8j", 0.1988, 0.1338, 0.5845], ["Pd", "4h", 0, 0.3151, 0.5], ["Bi", "2a", 0, 0, 0]]}}, "values": {"formation_energy_eV_per_atom": -0.472, "energy_above_hull_meV_per_atom": 91, "cohesive_energy_eV_per_atom": 2.94, "band_gap_eV": 0.0, "states_at_fermi_level_per_eV_per_atom": 0.56, "unenhanced_sommerfeld_coefficient_mJ_per_K2_per_mol_of_atoms": 1.32, "density_g_per_cm3": 3.53, "volume_Å3_per_atom": 31.79, "magnetic_order": "none", "formation_energy_with_spin_orbit_eV_per_atom": -0.462, "band_gap_with_spin_orbit_eV": 0.0, "states_at_fermi_level_with_spin_orbit_per_eV_per_atom": 0.56, "dimensions_of_bonding": 3, "is_polar": false, "nearest_neighbours_Å": {"Ca–Pd": 3.0, "Ca–Bi": 3.33}, "neighbours": {"Ca1": "2 Pd at 3.00 Å (142° apart), 1 Bi at 3.33 Å and 8 Ca at 3.60 to 3.92 Å", "Ca2": "2 Pd at 3.11 Å (110° apart), 1 Bi at 3.45 Å and 8 Ca at 3.52 to 3.95 Å", "Ca3": "2 Pd at 3.02 and 3.04 Å (110° apart), 8 Ca at 3.50 to 3.95 Å and 2 Bi at 3.79 and 3.86 Å", "Pd": "8 Ca at 3.00 to 3.11 Å [square antiprism]", "Bi": "12 Ca at 3.33 to 3.86 Å [cuboctahedron]"}, "lowest_mixture_of_other_formulas": [{"formula": "Ca3Pd", "space_group": "Pnma", "share_of_atoms": 0.727, "formation_energy_eV_per_atom": -0.424, "structure_is_from": "the Materials Project"}, {"formula": "Ca2Bi", "space_group": "I4/mmm", "share_of_atoms": 0.273, "formation_energy_eV_per_atom": -0.932, "structure_is_from": "the Materials Project"}], "energy_above_that_mixture_meV_per_atom": 91}, "notes_on_the_results": {"notes": ["No lower state came from starting with parallel or opposed spins."]}, "run_times": {"relaxation_and_ground_state": ["The learned potential PET-MAD, first guess at the structure, which DFT may not use (11 atoms): 12 s on 4 vCPUs (AMD EPYC).", "r²SCAN single point, 3 runs (11 atoms): from 13 s (96 k-points, light settings) to 32 s (24 k-points, spin-polarised) on 4 vCPUs (AMD EPYC), summing to 63 s.", "r²SCAN single point, 8 runs: from 13 s to 67 s (both of those: 11 atoms, 96 k-points, spin-polarised, light settings) on 16 vCPUs (AMD EPYC), summing to 3.2 min.", "r²SCAN relaxation (11 atoms, 135 k-points, 5 steps): 16 s on 16 vCPUs (AMD EPYC).", "r²SCAN single point with band energies (11 atoms, 144 k-points, bands at 219 k-points): 17 s on 16 vCPUs (AMD EPYC).", "r²SCAN single point with density of states (11 atoms, 75 k-points, 600-point k-mesh for the density of states): 12 s on 16 vCPUs (AMD EPYC).", "r²SCAN+SOC single point with density of states (11 atoms, 75 k-points, 600-point k-mesh for the density of states): 62 s on 16 vCPUs (AMD EPYC).", "Together these used 85 vCPU-minutes."]}}